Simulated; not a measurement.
{"formula": "SnS2", "space_group": "P-3m1", "property": "the band gap in the modified Becke–Johnson potential, a semilocal stand-in for a hybrid", "method": {"name": "the mBJ potential, starting from the crystal as relaxed in r²SCAN+rVV10", "program": "VASP 6.6.1", "run_in": "mBJ", "in_general": "Tran and Blaha's potential (2009) is made for gaps. It is self-consistent on the ground state's structure and magnetic order, without spin–orbit coupling. In our tests against measured gaps, it erred by 0.2 eV without bias for 29 common s–p semiconductors, where r²SCAN was 0.55 too low. mBJ averaged 0.7 too low for wide-gap insulators, 0.4 for empty d shells and 1.3 for copper(I). Open d shells can be far off. VASP gives the potential and its levels, and our own scripts find the band edges.", "caveats": ["The authors of mBJ fitted its two parameters to the measured band gaps of 23 solids, and this crystal may have been among them."]}, "values": {"band_gap_in_mBJ_in_eV": 2.2, "excess_of_the_least_direct_gap_over_the_band_gap_in_mBJ_in_eV": 0.38}, "structure": {"cell": {"a": 3.661, "c": 5.965}, "sites": [["Sn", "1a", 0, 0, 0], ["S", "2d", "1/3", "2/3", 0.2455]], "relaxed_in": "r²SCAN+rVV10", "starting_structure": "a measured one from the Crystallography Open Database"}, "notes_on_the_results": {"notes": ["Band gap in mBJ, by VASP, on the structure that r²SCAN+rVV10 gave: 2.20 eV, indirect, from a point near k = (0.09, 0.09, 0) to a point near k = (0, 0.47, 0.31). The least direct gap is 2.58 eV, at a point near k = (0, 0.45, 0.24). Here k is in the reciprocal axes of the conventional cell.", "The potential's strength c, which follows from the cell's mean of |∇ρ|/ρ, is 1.26. Becke and Johnson's own potential has c = 1.", "Band gap in r²SCAN+rVV10 itself, by our DFT code in the ground state: 1.73 eV, indirect, from a point near k = (0.09, 0.09, 0) to a point near k = (0, 0.47, 0.31)."]}, "run_times": {"this_calculation": ["VASP, mBJ ground state and band-edge search (3 atoms, 196 k-points): 40 s on 16 vCPUs (AMD EPYC)."]}}